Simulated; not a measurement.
{"material": "amorphous Ti₅₃Nb₃₇La₁₀ oxide", "nominal_atomic_percent": {"La": 3.19, "Nb": 11.8, "O": 68.1, "Ti": 16.91}, "how_its_cells_were_made": "The learned potential PET-MAD-S 1.6 cooled 6 melts of about 100 atoms (starting temperature 3300 to 3900 K) at 73 to 86 K/ps, with its pressure corrected to DFT's, to 45% of their starting temperature, and then to 300 K in a few ps. VASP, in r²SCAN+rVV10 without spin, then relaxed each glass's atoms and volume at 0 K. Springs kept the hot anions from pairing. So fast a quench leaves more disorder than a real glass has, and the composition may really crystallise or unmix.", "cell": "Number 2 of 6. One cell's values scatter about the glass's.", "atoms_in_the_cell": {"La": 4, "Nb": 12, "O": 68, "Ti": 16}, "structure": {"method": "A learned potential's quench, last relaxed in r²SCAN+rVV10 by our DFT code.", "cubic_cell_side_angstrom": 10.95, "positions_angstrom": {"La": [[10.93, 5.46, 3.86], [6.28, 1.78, 2.26], [7.53, 0.17, 6.29], [4.78, 5.25, 0.31]], "Nb": [[0.47, 0.81, 8.09], [4.79, 9.84, 4.74], [8.84, 3.72, 0.21], [1.95, 10.58, 2.75], [3.47, 10.14, 8.01], [10.64, 9.18, 5.43], [6.38, 2.12, 9.64], [1.93, 7.2, 1.16], [0.56, 1.94, 0.63], [6.18, 8.34, 9.37], [7.94, 8.12, 4.58], [10.06, 3.65, 8.06]], "O": [[4.71, 10.49, 6.53], [5.39, 7.76, 7.75], [9.9, 8.88, 1.27], [7.77, 9.04, 8.76], [5.88, 0.2, 4.09], [4.27, 7.78, 5.21], [1.47, 8.4, 10.67], [2.69, 3.87, 8.95], [6.87, 6.59, 4.43], [10.74, 10.23, 9.04], [5.0, 1.3, 10.58], [8.46, 6.39, 8.08], [5.75, 3.87, 9.36], [1.06, 1.4, 9.82], [2.02, 8.79, 2.23], [3.37, 6.48, 2.26], [1.12, 5.47, 5.97], [7.4, 4.16, 1.43], [9.77, 7.47, 4.63], [0.42, 5.07, 8.52], [5.24, 9.99, 9.11], [8.83, 4.49, 4.02], [3.01, 10.48, 4.27], [8.52, 1.81, 4.96], [10.01, 2.85, 1.48], [3.43, 10.91, 1.51], [9.72, 1.73, 8.08], [10.95, 10.68, 6.46], [6.23, 2.62, 6.04], [9.17, 5.53, 10.93], [8.28, 3.77, 9.17], [0.03, 7.9, 7.23], [10.64, 3.37, 10.15], [5.03, 8.64, 3.06], [8.51, 0.61, 2.23], [2.62, 8.63, 7.55], [0.23, 10.18, 3.64], [0.41, 6.41, 1.66], [1.34, 8.12, 5.08], [0.76, 2.84, 7.24], [6.46, 3.76, 3.86], [9.0, 10.0, 4.5], [7.68, 2.05, 0.06], [7.75, 8.86, 2.79], [6.1, 10.45, 1.16], [4.46, 3.42, 1.53], [3.14, 6.05, 7.27], [3.41, 3.43, 6.29], [5.92, 6.29, 2.16], [7.4, 7.98, 0.24], [6.23, 6.31, 9.66], [1.97, 4.28, 3.28], [8.86, 8.84, 6.49], [6.09, 5.25, 6.95], [4.52, 5.35, 4.78], [6.57, 9.06, 5.45], [4.11, 2.38, 3.85], [4.89, 8.45, 0.14], [8.97, 4.1, 6.65], [2.32, 0.58, 7.51], [6.87, 1.11, 8.27], [2.93, 10.39, 9.84], [9.9, 7.9, 9.97], [2.48, 5.91, 10.7], [8.73, 6.43, 2.34], [1.87, 3.34, 0.64], [1.58, 1.59, 2.4], [0.32, 10.94, 0.96]], "Ti": [[6.19, 8.76, 1.59], [1.6, 7.21, 6.6], [9.26, 7.95, 8.18], [4.87, 3.43, 5.1], [7.46, 5.26, 2.99], [0.01, 9.4, 10.66], [2.13, 4.23, 7.14], [9.39, 10.19, 2.64], [4.73, 6.51, 6.52], [1.48, 4.49, 10.02], [7.01, 5.18, 8.48], [7.84, 3.34, 5.25], [9.02, 7.28, 0.7], [4.7, 6.73, 3.53], [4.37, 10.48, 0.01], [2.89, 3.05, 2.51]]}}, "density": {"method": "The volume that VASP's r²SCAN+rVV10 gave after the learned potential's quench.", "known_error": "It was 4% from the measured density (root mean square) in 45 oxide glasses and dense films.", "g_per_cm3": 4.46}, "thermal_conductivity": {"method": "Calculated by the harmonic theory of Allen and Feldman, in r²SCAN+rVV10 without spin, by our plane-wave PAW DFT code. That relaxed the cell's atoms again at its volume, to 0.003 eV/Å, and found its force constants by perturbation theory, at 500 eV and Γ. They were interpolated to 4×4×4 wavevectors, with the long-ranged forces of the Born charges. A mode's diffusivity sums its couplings to the others by the heat flux, and we gave that sum's delta function a Gaussian's standard deviation of 1.1 meV, which is four spacings of the lower half of the modes. The modes have Bose–Einstein statistics, and the structure is frozen at every temperature. Anharmonicity, the long free paths of sound waves, any electrons' heat and a film's interfaces are left out.", "known_error": "It usually reads low, and it failed its check on films. For about 55 bulk oxide glasses at room temperature, it gave a median 0.8 of the measured value, and 0.65 to 1.1 for eight in ten. About a quarter of those were measured as diffusivities, which we multiplied by our own heat capacities. For 19 oxide and nitride films the median was 0.8 too, but that range was 0.5 to 1.6, and it predicted the changes between one laboratory's films no better than assuming none. In–Zn and In–Ga–Zn oxides read 0.45 to 0.75, and no oxide of Hf or Zr could be checked. Other temperatures are nearly unchecked, and the cold values can be much lower still, as Si₃N₄'s was at 100 K.", "at_300_k_w_per_m_k": 0.855, "along_x_y_and_z_at_300_k_w_per_m_k": [0.866, 0.821, 0.878], "by_temperature_w_per_m_k": {"100 K": 0.427, "150 K": 0.591, "200 K": 0.708, "250 K": 0.793, "300 K": 0.855, "400 K": 0.934, "500 K": 0.979, "600 K": 1.01}}, "dielectric_response": {"method": "Perturbation theory in r²SCAN+rVV10 by our DFT code, on a shifted 2×2×2 mesh, with the ions' part from the harmonic modes at Γ. One soft mode can dominate that part in a cell.", "known_error": "These weren't themselves checked against measurements. In 356 oxide cells both constants were a median 2% above those of a method in VASP, whose static constant erred by about 25% against measured oxides. That one was 1.6 to 1.8 times too high for five of nine films with much La or Zr, and only 0.4 to 0.6 of the four highest measured constants, those of Nb₂O₅, SrTa₂O₆, LaLuO₃ and a bismuth borate.", "electronic_dielectric_constant": 4.83, "static_dielectric_constant": 25.1, "mean_born_charges_e": {"La": 4.64, "Nb": 6.21, "O": -2.54, "Ti": 4.98}}, "run_times": ["r²SCAN+rVV10 relaxation, perturbation theory with a field and Allen–Feldman sums in our DFT code (100 atoms): 718 s on 16 vCPUs (AMD EPYC)."]}